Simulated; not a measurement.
{"formula": "Sr2MgSi2O7", "space_group": "P-42_1m", "property": "refractive index and optical absorption", "method": {"name": "r²SCAN by independent particles, moved to HSE06's gap, without excitons, local fields, phonons or spin–orbit coupling", "program": "dft", "known_error": "In our tests on 54 crystals with direct gaps over 1.2 eV, it missed the refractive index measured below the gap by 3% on average, while Abbe numbers were about a quarter too high, and absorption near the edge was often only half the measured."}, "notes": ["The onsets share the error of HSE06's gap. In our tests on 19 crystals other than halides to which it gave over 6 eV, HSE06 missed the measured gap, mostly an edge of absorption, by 0.65 eV on average, and was usually too narrow.", "The remaining notes are on the crystal's structure and ground state.", "The gap in r²SCAN is typically 20 to 30% too narrow, by our tests."], "caution": "The crystal's structure or ground state is in some doubt; see the notes after the results.", "structure": {"cell": {"a": 8.013, "c": 5.163}, "sites": [["Sr", "4e", 0.1654, 0.6654, 0.4922], ["Mg", "2a", 0, 0, 0], ["Si", "4e", 0.3612, 0.8612, 0.0561], ["O", "2c", 0, 0.5, 0.837], ["O", "4e", 0.3601, 0.8601, 0.7454], ["O", "8f", 0.0794, 0.1899, 0.8019]], "relaxed_in": "r²SCAN", "starting_structure": "a measured one from the Crystallography Open Database"}, "values": {"refractive_index_at_long_wavelengths": 1.63, "electronic_permittivity": 2.65, "refractive_index_at_589_nm": 1.64, "refractive_index_at_589_nm_by_polarisation": {"across c": 1.64, "along c": 1.65}, "birefringence_at_long_wavelengths": 0.012, "birefringence_at_589_nm": 0.013, "abbe_number": 67, "onset_of_direct_absorption_at_1_per_μm_eV": 6.9, "onset_above_band_gap_eV": 0.58, "onset_of_direct_absorption_at_10_per_μm_eV": 7.57, "direct_absorption_at_589_nm_per_μm": 0, "efficiency_of_an_ideal_solar_cell_0.5_μm_thick_by_direct_absorption_percent": 0.0}, "measured": ["The measured optical gap is about 7 eV, between 10 K and room temperature, from the excitation spectra of Eu²⁺, taken here to be of the form with space group P-42_1m (Hölsä et al., ECS Transactions, 2008).", "A measured optical gap includes the effect of vibrations, which usually narrow it, by as much as 1 eV in the widest gaps. The exciton's binding lowers it too, and only some calculations include that. It can lie above a calculated one where the gap is indirect or forbidden, or where it is read from a Tauc plot, which depends on the kind of transition that is assumed."], "ground_state": {"method": "r²SCAN", "program": "dft", "energy_above_hull_meV_per_atom": 0, "magnetic_order": "none"}, "notes_on_the_results": {"notes": ["Every transition is moved up by 1.08 eV, which makes the least direct gap 6.62 eV, as in HSE06. The band gap in HSE06 is 6.32 eV, and without phonons nothing is absorbed between the two.", "The transition across r²SCAN's least direct gap, at Γ, is weak: its Kane energy 2|p|²/m is 0.47 eV, as a mean over polarisations (0.70 across c and 0.00 along c). That is summed over the 2 transitions within about 0.03 eV of the lowest. The first transition at that point whose mean Kane energy is 1 eV or more lies 0.27 eV higher.", "Some polarisation reaches 1 per μm at 6.87 eV, and at 7.08 eV all of them do, a spread of 0.21 eV. By axis, it is first reached at 6.87 eV across c and 7.08 eV along c.", "Up to 14 eV, the mean ε₂, smoothed, has peaks of 3.1 at 10.5 eV and 2.7 at 13.4 eV.", "The remaining notes are on the crystal's structure and ground state.", "Learned potentials relaxed some other structures of this formula and put them higher, and DFT didn't calculate them, so one may still be lower."]}, "run_times": {"this_property": ["HSE06 single point (24 atoms, 16 k-points): 44 s on 16 vCPUs (AMD EPYC).", "r²SCAN single point with independent-particle optics, 2 runs (24 atoms, 48 k-points): 17 s (1 k-point for the optics, 70 empty bands) and 9.1 min (97 empty bands) on 4 vCPUs.", "Together these used 49 vCPU-minutes."]}}